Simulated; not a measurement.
{"formula": "BaGeTeO6", "space_group": "P312", "property": "Seebeck coefficient against doping and temperature", "of": {"carriers": "electrons"}, "method": {"name": "Boltzmann equation at a constant relaxation time, on r²SCAN's bands with spin–orbit coupling", "program": "The DFT code and BoltzTraP2 26.3.1", "known_error": "In our only tests with gaps over 1 eV in r²SCAN, on three oxides and TiCoSb, whose gaps reach 2.2 eV, it fell short of all 14 measured coefficients, typically by a third."}, "notes": ["BoltzTraP2 interpolated the bands from 92 k-points that symmetry leaves distinct, and misses further points near the edges by about 2 meV.", "Each mass is that of one parabolic band with as many electrons and the same conductivity or Seebeck coefficient.", "The values without an axis are for grains of all orientations side by side.", "While one sign of carrier conducts, the coefficient depends on how the relaxation time changes with energy, and not on its length. The second set of values has scattering in proportion to the density of states, which in doped crystals missed measurements by more, nearly always falling short, and sometimes had the wrong sign.", "The highest power factor is sought among the dopings of 10¹⁷ to 10²¹ per cm³ that give the coefficient the carriers' own sign, and leave the Fermi level within 0.5 eV of the gap.", "Doping only moves the Fermi level in the static crystal's bands, which is crude at 10²¹ per cm³. Phonon drag and polarons are left out, and whether the crystal can be so doped or so heated isn't calculated.", "The remaining notes are on the crystal's structure and ground state.", "The gap in r²SCAN is typically 20 to 30% too narrow, by our tests."], "caution": "Some of these results are doubtful; see the notes after them.", "structure": {"cell": {"a": 5.11, "c": 5.848}, "sites": [["Ba", "1a", 0, 0, 0], ["Ge", "1d", "1/3", "2/3", 0.5], ["Te", "1f", "2/3", "1/3", 0.5], ["O", "6l", 0.0039, 0.3885, 0.6856]], "relaxed_in": "r²SCAN", "starting_structure": "a calculated one, made by putting other elements into a structure from the Materials Project or the Crystallography Open Database and relaxing it with the learned potential PET-OMat"}, "values": {"net_doping_per_cm3": [1e+18, 1e+19, 1e+20, 1e+21], "seebeck_coefficient_microvolt_per_K": {"300 K": [-405, -214, -70, null], "600 K": [-497, -301, -128, null], "900 K": [-552, -355, -172, null]}, "seebeck_coefficient_with_scattering_by_density_of_states_microvolt_per_K": {"300 K": [-353, -169, -41, null], "600 K": [-443, -249, -83, null], "900 K": [-494, -298, -118, null]}, "seebeck_coefficient_by_axis_microvolt_per_K": {"a": {"300 K": [-406, -215, -71, null], "600 K": [-498, -302, -129, null], "900 K": [-554, -357, -174, null]}, "c": {"300 K": [-404, -213, -69, null], "600 K": [-494, -298, -124, null], "900 K": [-546, -350, -165, null]}}, "conductivity_over_relaxation_time_1e18_per_ohm_m_s": {"300 K": [0.055, 0.54, 5.0, null], "600 K": [0.052, 0.51, 4.8, null], "900 K": [0.049, 0.48, 4.6, null]}, "conductivity_over_relaxation_time_by_axis_1e18_per_ohm_m_s": {"a": {"300 K": [0.062, 0.61, 5.7, null], "600 K": [0.058, 0.58, 5.5, null], "900 K": [0.055, 0.55, 5.2, null]}, "c": {"300 K": [0.041, 0.41, 3.7, null], "600 K": [0.038, 0.38, 3.5, null], "900 K": [0.035, 0.35, 3.3, null]}}, "fermi_level_above_the_conduction_band_bottom_eV": {"300 K": [-0.06, 0.01, 0.14, null], "600 K": [-0.17, -0.04, 0.13, null], "900 K": [-0.31, -0.12, 0.1, null]}, "conductivity_mass_in_electron_masses": {"300 K": [0.51, 0.52, 0.56, null], "600 K": [0.54, 0.55, 0.58, null], "900 K": [0.58, 0.58, 0.62, null]}, "seebeck_mass_in_electron_masses": {"300 K": [0.5, 0.51, 0.52, null], "600 K": [0.51, 0.51, 0.53, null], "900 K": [0.52, 0.53, 0.54, null]}, "highest_power_factor_over_relaxation_time_1e10_W_per_m_K2_s": {"300 K": 2.9, "600 K": 7.9, "900 K": 14}, "doping_at_that_power_factor_per_cm3": {"300 K": 3e+19, "600 K": 9e+19, "900 K": 2e+20}, "seebeck_coefficient_at_that_power_factor_microvolt_per_K": {"300 K": -137, "600 K": -138, "900 K": -143}, "gap_of_these_bands_eV": 3.92}, "ground_state": {"method": "r²SCAN", "program": "dft", "energy_above_hull_meV_per_atom": 0, "magnetic_order": "none"}, "notes_on_the_results": {"notes": ["The bands have a gap of 3.92 eV, against a gap of 3.93 eV without spin–orbit coupling.", "Within 0.3 eV of their bottom, the conduction bands have minima at Γ (one valley).", "A null Seebeck coefficient at one doping is where the Fermi level would lie over 0.5 eV beyond the gap, which wasn't calculated."]}, "run_times": {"this_property": ["r²SCAN+SOC single point with band energies, 2 runs (9 atoms, 81 k-points): 11 s (bands at 55 k-points) and 14 s (bands at 74 k-points) on 16 vCPUs (AMD EPYC).", "r²SCAN+SOC single point with band energies (9 atoms, 81 k-points, bands at 3 k-points): 24 s on 4 vCPUs (Intel Xeon).", "BoltzTraP2, band interpolation and Boltzmann transport (9 atoms, 20 bands, 92 irreducible k-points): 14 s on 4 vCPUs (Intel Xeon).", "BoltzTraP2, band interpolation and search for valleys (9 atoms, 20 bands, 92 irreducible k-points): 3 s on 4 vCPUs (Intel Xeon).", "Together these used 9.4 vCPU-minutes."]}}